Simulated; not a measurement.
{"formula": "Sc2MoAl3", "space_group": "R-3m", "property": "plasma frequency and Fermi velocity", "method": {"name": "r²SCAN", "program": "The DFT code and BoltzTraP2 26.3.1", "known_error": "In our tests on 28 metals, its plasma frequencies missed the measured ones by 13% in the median and were mostly too high, most of all in the magnets Fe and FeSn, at 1.7 and 2.6 times the measured."}, "notes": ["BoltzTraP2 interpolated the bands from 1814 irreducible k-points. The sums over the Fermi surface are at 300 K, without spin–orbit coupling, averaged over magnetic domains. The plasma frequency is Drude's, unscreened. All electrons are taken to have one mean free path λ, which isn't calculated. Correlations that make electrons heavier are left out.", "These are the figures of the magnetic order that is given, and can change much with that order.", "The remaining notes are on the crystal's structure and ground state.", "r²SCAN can give a metal moments that are too large, or that the real one lacks, and can choose the wrong order."], "caution": "The crystal's structure or ground state is in some doubt; see the notes after the results.", "structure": {"cell": {"a": 5.372, "c": 13.026}, "sites": [["Sc", "6c", 0, 0, 0.3711], ["Mo", "3a", 0, 0, 0], ["Al", "9d", 0.5, 0, 0.5]], "relaxed_in": "r²SCAN", "starting_structure": "a calculated one from the Alexandria database"}, "values": {"plasma_frequency_eV": 3.65, "rms_fermi_velocity_1e5_m_per_s": 4.19, "resistivity_times_mean_free_path_1e-16_ohm_m2": 17.1, "lowest_plasma_frequency_eV": 3.25, "highest_plasma_frequency_eV": 4.33, "resistivity_times_mean_free_path_along_best_axis_1e-16_ohm_m2": 12.3, "resistivity_times_mean_free_path_along_worst_axis_1e-16_ohm_m2": 21.4}, "ground_state": {"method": "r²SCAN", "program": "dft", "energy_above_hull_meV_per_atom": 0, "magnetic_order": "antiferromagnetic", "kind_of_order_is_decided_in_this_method": false}, "notes_on_the_results": {"notes": ["The plasma frequency is 3.25 eV in the ab plane and 4.33 along c, with a root mean square of 3.65. On their own k-mesh, these sums have 0.52 states per eV and atom at the Fermi level.", "The resistivity times λ is 21.4 × 10⁻¹⁶ Ω m² in the ab plane and 12.3 along c, with a harmonic mean of 17.1.", "The remaining notes are on the crystal's structure and ground state.", "The magnetic order is undecided, since the lowest states are too close to rank with confidence."]}, "run_times": {"this_property": ["r²SCAN single point with band energies, 8 runs (12 atoms, 512 k-points, spin-polarised): from 29 s (bands at 104 k-points) to 66 s (bands at 907 k-points) on 16 vCPUs (AMD EPYC), summing to 6.3 min.", "BoltzTraP2, band interpolation and Boltzmann transport, 4 runs (12 atoms, 14 bands): from 4 s (104 irreducible k-points) to 18 s (1,814 irreducible k-points) on 4 vCPUs (AMD EPYC), summing to 35 s.", "Together these used 1.7 vCPU-hours."]}}